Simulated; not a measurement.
{"formula": "Y7Co6Sn23", "space_group": "P-3m1", "property": "electric field gradients and quadrupole couplings", "method": {"name": "r²SCAN", "program": "dft", "known_error": "In our tests on 74 crystals, 83 quadrupole couplings of various elements lay typically 10% from the measured ones, and within 25% four times in five, though small ones can be far off."}, "notes": ["The gradients are for atoms at rest. Vzz is the tensor's principal value of largest size. A coupling is the size of eQVzz/h, for the isotope's tabulated quadrupole moment Q (Stone, IAEA, INDC(NDS)-0833, 2021). A site's number counts its element's sites in the structure's order.", "Spin–orbit coupling is left out, which can move the gradients at and beside Sn. In our tests it moved some heavy elements' by next to nothing, and Bi's in Bi₂Se₃ by over half.", "The remaining notes are on the crystal's structure and ground state.", "r²SCAN puts the magnetic metals Cr, Fe and Co too low in energy beside many of their compounds, so one that has been made can seem unstable, most of all where that element is among its competing phases. r²SCAN puts grey tin, the reference for Sn, about 0.1 eV per atom too far below white tin, the metal (against the real difference in Mehl et al., arXiv:2010.07168). So a metal's formation energy can be about 0.1 eV too high for each Sn atom, as our fit to measured intermetallics also finds, with a wide scatter. That changes its energy above the hull only where elemental Sn is a competing phase."], "caution": "Some of these results are doubtful; see the notes after them.", "values": {"sites": {"Y1": {"Vzz_1e21_V_per_m2": -0.86, "asymmetry": 0.0}, "Y2": {"Vzz_1e21_V_per_m2": 2.39, "asymmetry": 0.09}, "Co": {"Vzz_1e21_V_per_m2": 1.86, "asymmetry": 0.96, "Vzz_axis": "at 51° to its shortest bond (to Sn)", "isotope": "59Co", "quadrupole_coupling_size_MHz": 18.9, "highest_NQR_line_MHz": 3.65}, "Sn1": {"Vzz_1e21_V_per_m2": -0.99, "asymmetry": 0.0}, "Sn2": {"Vzz_1e21_V_per_m2": -13.1, "asymmetry": 0.0}, "Sn3": {"Vzz_1e21_V_per_m2": 7.16, "asymmetry": 0.0}, "Sn4": {"Vzz_1e21_V_per_m2": -22.7, "asymmetry": 0.96}, "Sn5": {"Vzz_1e21_V_per_m2": -15.7, "asymmetry": 0.98}, "Sn6": {"Vzz_1e21_V_per_m2": 26.6, "asymmetry": 0.24}}}, "structure": {"cell": {"a": 9.683, "c": 9.856}, "sites": [["Y", "1a", 0, 0, 0], ["Y", "6i", 0.4775, 0.5225, 0.3069], ["Co", "6i", 0.167, 0.833, 0.8036], ["Sn", "1b", 0, 0, 0.5], ["Sn", "2d", "1/3", "2/3", 0.1126], ["Sn", "2d", "1/3", "2/3", 0.8198], ["Sn", "6g", 0.3468, 0, 0], ["Sn", "6i", 0.1165, 0.8835, 0.2757], ["Sn", "6i", 0.219, 0.781, 0.5502]], "relaxed_in": "r²SCAN", "starting_structure": "a calculated one from the Materials Project"}, "ground_state": {"method": "r²SCAN", "program": "dft", "energy_above_hull_meV_per_atom": 15, "magnetic_order": "none"}, "notes_on_the_results": {"notes": ["By Löwdin's projections, Co's d orbitals hold 8.06 electrons, and dxy + dx²−y² − (dxz + dyz)/2 − dz² is +0.06, with z along the axis of Vzz. These counts move charge from anions to cations, so they compare only between sites with like neighbours, and to about 0.03 electron. A positive imbalance makes Vzz more positive, but uneven p orbitals, which aren't counted, often outweigh it.", "At Y1, Y2, Sn1, Sn2, Sn3, Sn4, Sn5 and Sn6, a coarser mesh of k-points may change the gradient by up to a quarter, or by 0.04 × 10²¹ V/m² where it is small.", "Where the asymmetry is near 1, Vzz's sign and axis say little.", "The remaining notes are on the crystal's structure and ground state.", "Learned potentials relaxed some other structures of this formula and put them higher, and DFT didn't calculate them, so one may still be lower."]}, "run_times": {"this_property": ["r²SCAN single point with electric field gradients, 2 runs (36 atoms): 37 s (5×5×5 k-mesh) and 44 s (144 k-points) on 16 vCPUs (AMD EPYC).", "r²SCAN single point (36 atoms, 5×5×5 k-mesh): 48 s on 16 vCPUs (AMD EPYC).", "Together these used 34 vCPU-minutes."]}}